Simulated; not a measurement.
{"case": "As in place of P at the interface of In₀.₅Al₀.₅P on In₀.₅Ga₀.₅P(001)", "method": "The results below are calculated by density functional theory, and not measured. Each follows the name of its functional. The learned potential PET-MAD relaxed 72 starting structures. From its lowest, r²SCAN in our DFT code (PAW, 500 eV, Gaussian smearing of 0.1 eV) relaxed 6 to 0.02 eV/Å on a shifted 3×3 k-mesh, and gave the listed sites' values on 5×5. The cell keeps the clean superlattice's size. HSE06, also in our DFT code, ran on the whole cell at r²SCAN's structures. Its value is its difference from r²SCAN on 3×3, added to r²SCAN's. Taking that on 2×2 instead moves the energies and shifts that are given by up to 0.01 eV. Band edges are the bulk crystal's in the same functional, placed in the cell by the potential at its atoms. For the lower density, only each region's lowest site, and any undistorted rival of a distorted one, were relaxed again by r²SCAN in a wider cell, with spin where they had it and values on 3×3. The meshes leave a change of under about 0.03 eV between the densities unresolved. A site has spin only where a moment is given. Nothing has spin–orbit coupling.", "check_against_measurements": "Eight partition energies, of B, P and As between Si or Ge and SiGe and of Be and Zn at junctions on GaAs and InP, were compared with values worked out from measured concentrations, after scaling to the measured alloy where that differed. r²SCAN had the preferred side right in all eight and missed them by 0.05 eV (root mean square), and HSE06 by 0.07 eV, against 0.12 eV for guessing no preference. Arsenic was tested only against Ge, and the values on Si are means over two ordered alloys, of which that with 25% Ge gave P no preference. No measurement tested the segregation energies to the interface itself, the shifts, the offsets, any interstitial, any other dopant or host, or any other sort of junction.", "numerical_checks": "In 13 cases at such junctions, r²SCAN single points in VASP came within 0.02 eV of our DFT code's for one segregation energy each and any shift, and a finer k-mesh moved those by up to 0.02 eV. A longer search found no lower site for that energy. In eight more, with Li, Na, Cu, Br, Tl, Pb, Sc and Cd, r²SCAN in VASP came within 0.03 eV.", "limits": "This is one ordered interface at 0 K, with one dopant atom in each cell. It has no steps, dislocations, vacancies, clusters or second phases, which can dominate a real sample, and nothing tests whether so much of the dopant would dissolve.", "interface": "Calculated figures here are r²SCAN's, unless another method is named. The cell is a coherent (001) superlattice of 28 Å of In₀.₅Ga₀.₅P and 28 Å of In₀.₅Al₀.₅P, in the zinc-blende structure, at r²SCAN's lattice constant of In₀.₅Ga₀.₅P (a = 5.679 Å). The In₀.₅Al₀.₅P is compressed by 0.1% in the plane. The In₀.₅Ga₀.₅P is an ordered stand-in for the random alloy, in which every P has two In and two Ga neighbours. Its cations have the CuAu order, along an axis in the interface's plane. The In₀.₅Al₀.₅P is an ordered stand-in for the random alloy, in which every P has two In and two Al neighbours. Its cations have the CuAu order, along an axis in the interface's plane. The two crystals share a plane of P at each interface, which is counted with the crystal below it. The atoms and the period were relaxed in r²SCAN from the ideal lattice's sites. No intermixed or stepped interface was tried, and there are no dislocations.", "definitions": "The segregation energy is that of the cell with As on the lowest site found at the interface, less that with it on the lowest found in one side's interior, both in place of P. It is negative where the dopant prefers the interface, which reaches from about 3.5 Å under the boundary to 3.6 Å over it. The boundary is the height at which In₀.₅Ga₀.₅P, below, meets In₀.₅Al₀.₅P. The energies in sites count from that lowest site at the interface. Every cell is neutral and has one dopant, so in an interior too the dopants form a sheet. Its carriers can pass to the other side, 1 to 2 nm away, so that reference isn't a bulk crystal's at a set Fermi level. The shift is the rise that the dopant gives to the bands of In₀.₅Al₀.₅P against those of In₀.₅Ga₀.₅P, from the electrostatic potential at each side's deep atoms, followed along its slope to the boundary. Only one of the cell's two interfaces is doped. An offset is the edge of In₀.₅Al₀.₅P less that of In₀.₅Ga₀.₅P. It wasn't tried in place of In, Ga or Al or as an interstitial, where it may lie lower.", "dopant_density_in_1e14_per_cm2": 1.55, "segregation_energy_eV": {"from the interior of In₀.₅Ga₀.₅P": {"r2SCAN": 0.0, "HSE06": 0.0}, "from the interior of In₀.₅Al₀.₅P": {"r2SCAN": -0.05, "HSE06": -0.05}}, "band_offset_shift_eV": {"r2SCAN": 0.0, "HSE06": 0.0}, "lowest_site_at_the_interface": {"relaxed_in": "r2SCAN", "place": "the third atomic layer of In₀.₅Ga₀.₅P", "sort": "in place of P", "height_over_the_boundary_A": -2.8, "neighbours": "2 Ga at 2.45 Å and 2 In at 2.58 to 2.59 Å", "replaces_atom": 69}, "partition_energy_eV": {"inside In₀.₅Al₀.₅P less inside In₀.₅Ga₀.₅P": {"r2SCAN": 0.05, "HSE06": 0.05}}, "band_offsets_eV": {"r2SCAN": {"clean": {"valence": -0.23, "conduction": 0.32}, "doped": {"valence": -0.23, "conduction": 0.32}}, "HSE06": {"clean": {"valence": -0.23, "conduction": 0.28}, "doped": {"valence": -0.23, "conduction": 0.28}}}, "at_a_lower_density_in_r2SCAN": {"dopant_density_in_1e14_per_cm2": 0.78, "segregation_energy_eV": {"from the interior of In₀.₅Ga₀.₅P": 0.0, "from the interior of In₀.₅Al₀.₅P": -0.05}, "band_offset_shift_eV": 0.0, "neighbours_at_the_interface": "2 Ga at 2.46 Å and 2 In at 2.59 Å"}, "sites": [{"relaxed_in": "r2SCAN", "place": "the interior of In₀.₅Ga₀.₅P", "sort": "in place of P", "height_over_the_boundary_A": -14.2, "neighbours": "2 Ga at 2.45 Å and 2 In at 2.58 to 2.59 Å", "replaces_atom": 37, "counts_as_the_interface": false, "energy_eV": {"r2SCAN": 0.0, "HSE06": 0.0}}, {"relaxed_in": "r2SCAN", "place": "the seventh atomic layer of In₀.₅Ga₀.₅P", "sort": "in place of P", "height_over_the_boundary_A": -8.5, "neighbours": "2 Ga at 2.45 to 2.46 Å and 2 In at 2.58 to 2.59 Å", "replaces_atom": 53, "counts_as_the_interface": false, "energy_eV": {"r2SCAN": 0.0}}, {"relaxed_in": "r2SCAN", "place": "the third atomic layer of In₀.₅Ga₀.₅P", "sort": "in place of P", "height_over_the_boundary_A": -2.8, "neighbours": "2 Ga at 2.45 Å and 2 In at 2.58 to 2.59 Å", "replaces_atom": 69, "counts_as_the_interface": true, "energy_eV": {"r2SCAN": 0.0, "HSE06": 0.0}, "band_offset_shift_eV": {"r2SCAN": 0.0, "HSE06": 0.0}}, {"relaxed_in": "r2SCAN", "place": "the first atomic layer of In₀.₅Ga₀.₅P", "sort": "in place of P", "height_over_the_boundary_A": 0.0, "neighbours": "1 Al at 2.45 Å, 1 Ga at 2.45 Å and 2 In at 2.59 Å", "replaces_atom": 77, "counts_as_the_interface": true, "energy_eV": {"r2SCAN": 0.03, "HSE06": 0.03}, "band_offset_shift_eV": {"r2SCAN": 0.0, "HSE06": 0.0}}, {"relaxed_in": "r2SCAN", "place": "the second atomic layer of In₀.₅Al₀.₅P", "sort": "in place of P", "height_over_the_boundary_A": 2.8, "neighbours": "2 Al at 2.45 Å and 2 In at 2.59 Å", "replaces_atom": 85, "counts_as_the_interface": true, "energy_eV": {"r2SCAN": 0.05}, "band_offset_shift_eV": {"r2SCAN": 0.0}}, {"relaxed_in": "r2SCAN", "place": "the interior of In₀.₅Al₀.₅P", "sort": "in place of P", "height_over_the_boundary_A": 14.2, "neighbours": "2 Al at 2.45 Å and 2 In at 2.59 Å", "replaces_atom": 117, "counts_as_the_interface": false, "energy_eV": {"r2SCAN": 0.05, "HSE06": 0.05}}], "change_in_an_electrons_potential_energy": {"about": "In r²SCAN, with the dopant on that lowest site: the median over the other atoms in slices of 4 Å, against the deep atoms of In₀.₅Ga₀.₅P.", "height_over_the_boundary_A": [-26, -22, -18, -14, -10, -6, -1, 2, 6, 10, 14, 18, 22, 26, 28], "eV": [0.0, 0.0, 0.0, 0.0, 0.0, 0.0, 0.0, 0.0, 0.0, 0.0, 0.0, 0.0, 0.0, 0.0, 0.0]}, "structures": {"about": "Cartesian positions in Å, both relaxed in r²SCAN. The doped one has the lowest site at the interface, and began from PET-MAD's relaxed structure. Atoms count from 1.", "cell": [[8.032, 0.0, 0.0], [0.0, 8.032, 0.0], [0.0, 0.0, 56.7948]], "boundary_z": 27.65, "clean": ["In 0.000 -0.001 0.709", "In 4.016 4.017 0.709", "Ga 4.015 0.001 0.718", "Ga 0.000 4.015 0.718", "P 2.092 -0.088 2.131", "P 6.108 3.928 2.131", "P 5.939 0.087 2.131", "P 1.923 4.103 2.131", "In 2.006 2.008 3.546", "In 6.024 6.024 3.546", "Ga 2.008 6.024 3.549", "Ga 6.022 2.008 3.549", "P 4.099 1.923 4.965", "P 0.085 5.938 4.965", "P 3.931 6.111 4.965", "P -0.088 2.094 4.965", "In -0.001 0.000 6.382", "In 4.013 4.017 6.383", "Ga 4.015 0.001 6.382", "Ga -0.002 4.016 6.383", "P 2.093 -0.084 7.800", "P 6.108 3.932 7.800", "P 5.936 0.088 7.800", "P 1.920 4.103 7.800", "In 2.003 2.009 9.218", "In 6.021 6.026 9.218", "Ga 2.006 6.026 9.217", "Ga 6.019 2.010 9.217", "P 4.098 1.927 10.635", "P 0.083 5.941 10.635", "P 3.927 6.114 10.635", "P -0.090 2.097 10.635", "In -0.005 0.003 12.053", "In 4.010 4.020 12.053", "Ga 4.011 0.005 12.052", "Ga -0.005 4.019 12.052", "P 2.089 -0.079 13.470", "P 6.104 3.936 13.470", "P 5.933 0.092 13.470", "P 1.916 4.108 13.471", "In 2.001 2.014 14.888", "In 6.017 6.030 14.887", "Ga 2.002 6.031 14.888", "Ga 6.017 2.014 14.887", "P 4.095 1.931 16.305", "P 0.079 5.945 16.305", "P 3.924 6.118 16.305", "P -0.093 2.101 16.305", "In -0.006 0.007 17.723", "In 4.009 4.025 17.724", "Ga 4.009 0.009 17.723", "Ga -0.008 4.023 17.723", "P 2.088 -0.077 19.141", "P 6.103 3.939 19.141", "P 5.931 0.095 19.140", "P 1.914 4.110 19.140", "In 2.003 2.016 20.559", "In 6.019 6.033 20.559", "Ga 2.002 6.032 20.558", "Ga 6.018 2.016 20.558", "P 4.097 1.931 21.976", "P 0.081 5.945 21.976", "P 3.924 6.117 21.976", "P -0.092 2.100 21.976", "In -0.002 0.006 23.395", "In 4.012 4.024 23.395", "Ga 4.012 0.008 23.391", "Ga -0.005 4.022 23.392", "P 2.093 -0.081 24.811", "P 6.108 3.936 24.811", "P 5.933 0.088 24.809", "P 1.916 4.102 24.810", "In 2.009 2.010 26.233", "In 6.024 6.029 26.233", "Ga 2.007 6.026 26.224", "Ga 6.024 2.011 26.223", "P 4.107 1.921 27.649", "P 0.090 5.936 27.649", "P 3.925 6.110 27.648", "P -0.090 2.093 27.648", "In 0.003 -0.001 29.070", "In 4.018 4.015 29.071", "Al 4.018 -0.002 29.066", "Al 0.001 4.014 29.065", "P 2.102 -0.095 30.490", "P 6.117 3.923 30.490", "P 5.936 0.083 30.490", "P 1.918 4.098 30.490", "In 2.013 2.001 31.914", "In 6.028 6.019 31.915", "Al 2.011 6.017 31.911", "Al 6.028 2.003 31.911", "P 4.112 1.911 33.335", "P 0.095 5.926 33.335", "P 3.929 6.106 33.335", "P -0.086 2.091 33.335", "In 0.005 -0.007 34.757", "In 4.020 4.008 34.758", "Al 4.022 -0.008 34.756", "Al 0.004 4.008 34.757", "P 2.104 -0.099 36.179", "P 6.119 3.917 36.179", "P 5.939 0.081 36.179", "P 1.922 4.098 36.180", "In 2.014 1.999 37.602", "In 6.029 6.015 37.602", "Al 2.014 6.016 37.601", "Al 6.029 1.999 37.601", "P 4.112 1.910 39.024", "P 0.096 5.926 39.024", "P 3.931 6.107 39.024", "P -0.085 2.091 39.024", "In 0.004 -0.007 40.446", "In 4.019 4.009 40.446", "Al 4.021 -0.008 40.447", "Al 0.003 4.009 40.446", "P 2.103 -0.096 41.868", "P 6.117 3.920 41.868", "P 5.938 0.085 41.869", "P 1.921 4.101 41.868", "In 2.010 2.003 43.290", "In 6.026 6.019 43.291", "Al 2.010 6.019 43.290", "Al 6.027 2.003 43.291", "P 4.109 1.914 44.712", "P 0.092 5.930 44.712", "P 3.928 6.111 44.713", "P -0.088 2.096 44.714", "In 0.000 -0.004 46.135", "In 4.015 4.013 46.134", "Al 4.017 -0.002 46.135", "Al 0.000 4.014 46.135", "P 2.098 -0.090 47.557", "P 6.114 3.926 47.557", "P 5.935 0.091 47.558", "P 1.918 4.107 47.557", "In 2.007 2.008 48.979", "In 6.024 6.025 48.979", "Al 2.008 6.024 48.980", "Al 6.024 2.009 48.980", "P 4.106 1.918 50.401", "P 0.090 5.934 50.402", "P 3.926 6.117 50.402", "P -0.091 2.101 50.402", "In 0.000 0.001 51.822", "In 4.015 4.017 51.822", "Al 4.016 0.002 51.826", "Al -0.001 4.018 51.826", "P 2.096 -0.091 53.247", "P 6.112 3.926 53.247", "P 5.935 0.094 53.246", "P 1.919 4.109 53.246", "In 2.008 2.009 54.666", "In 6.023 6.026 54.666", "Al 2.007 6.025 54.671", "Al 6.024 2.010 54.672", "P 4.102 1.918 56.089", "P 0.085 5.933 56.088", "P 3.929 6.115 56.088", "P -0.087 2.098 56.088"], "doped": ["In 0.007 0.000 0.711", "In 4.023 4.016 0.711", "Ga 4.023 0.000 0.720", "Ga 0.007 4.016 0.720", "P 2.099 -0.087 2.132", "P 6.115 3.929 2.132", "P 5.947 0.088 2.132", "P 1.931 4.104 2.132", "In 2.015 2.008 3.546", "In 6.031 6.024 3.547", "Ga 2.016 6.025 3.549", "Ga 6.031 2.008 3.549", "P 4.109 1.923 4.964", "P 0.093 5.939 4.964", "P 3.938 6.111 4.965", "P -0.078 2.095 4.964", "In 0.008 0.001 6.381", "In 4.024 4.017 6.380", "Ga 4.024 0.001 6.381", "Ga 0.008 4.017 6.381", "P 2.102 -0.084 7.798", "P 6.118 3.932 7.797", "P 5.946 0.088 7.797", "P 1.930 4.104 7.797", "In 2.017 2.010 9.214", "In 6.033 6.026 9.213", "Ga 2.016 6.026 9.214", "Ga 6.033 2.010 9.213", "P 4.111 1.925 10.630", "P 0.094 5.940 10.630", "P 3.939 6.112 10.630", "P -0.078 2.097 10.630", "In 0.008 0.003 12.046", "In 4.026 4.019 12.048", "Ga 4.026 0.002 12.046", "Ga 0.009 4.019 12.048", "P 2.103 -0.083 13.460", "P 6.119 3.934 13.465", "P 5.947 0.089 13.464", "P 1.932 4.105 13.464", "In 2.018 2.009 14.877", "In 6.034 6.028 14.882", "Ga 2.018 6.030 14.878", "Ga 6.034 2.011 14.881", "P 4.110 1.925 16.296", "P 0.098 5.945 16.296", "P 3.938 6.117 16.296", "P -0.074 2.096 16.296", "In 0.011 0.005 17.717", "In 4.020 4.021 17.708", "Ga 4.025 0.005 17.716", "Ga 0.015 4.020 17.708", "P 2.104 -0.082 19.137", "P 6.120 3.935 19.112", "P 5.948 0.090 19.133", "P 1.932 4.105 19.134", "In 2.018 2.012 20.555", "In 6.034 6.018 20.537", "Ga 2.017 6.027 20.554", "Ga 6.035 2.025 20.535", "P 4.122 1.939 21.960", "P 0.088 5.934 21.964", "P 3.948 6.103 21.963", "P -0.085 2.108 21.961", "In -0.034 0.006 23.362", "In 4.023 4.020 23.402", "Ga 4.066 0.008 23.355", "Ga 0.002 4.019 23.396", "As 2.099 -0.082 24.818", "P 6.117 3.932 24.820", "P 5.942 0.085 24.819", "P 1.924 4.098 24.818", "In 2.005 2.047 26.284", "In 6.023 6.023 26.243", "Ga 2.003 5.979 26.276", "Ga 6.024 2.010 26.237", "P 4.115 1.922 27.677", "P 0.078 5.922 27.681", "P 3.934 6.096 27.678", "P -0.102 2.095 27.680", "In 0.000 -0.006 29.092", "In 4.028 4.009 29.108", "Al 4.018 -0.007 29.087", "Al -0.010 4.007 29.105", "P 2.100 -0.096 30.511", "P 6.116 3.921 30.535", "P 5.933 0.082 30.515", "P 1.918 4.097 30.515", "In 2.008 1.999 31.937", "In 6.025 6.023 31.946", "Al 2.008 6.017 31.934", "Al 6.024 1.996 31.943", "P 4.105 1.909 33.361", "P 0.094 5.929 33.361", "P 3.923 6.109 33.360", "P -0.088 2.089 33.361", "In 0.004 -0.007 34.784", "In 4.017 4.009 34.780", "Al 4.016 -0.007 34.783", "Al 0.002 4.010 34.780", "P 2.101 -0.096 36.206", "P 6.116 3.920 36.200", "P 5.936 0.084 36.202", "P 1.919 4.101 36.202", "In 2.011 2.004 37.624", "In 6.027 6.018 37.623", "Al 2.011 6.018 37.624", "Al 6.027 2.003 37.622", "P 4.110 1.914 39.044", "P 0.093 5.929 39.044", "P 3.929 6.109 39.044", "P -0.088 2.094 39.044", "In 0.003 -0.004 40.464", "In 4.020 4.012 40.465", "Al 4.020 -0.004 40.465", "Al 0.003 4.012 40.465", "P 2.102 -0.094 41.885", "P 6.118 3.922 41.886", "P 5.937 0.087 41.886", "P 1.921 4.103 41.886", "In 2.012 2.004 43.306", "In 6.028 6.021 43.307", "Al 2.012 6.021 43.306", "Al 6.028 2.004 43.307", "P 4.111 1.915 44.727", "P 0.095 5.931 44.727", "P 3.930 6.112 44.727", "P -0.086 2.096 44.727", "In 0.005 -0.003 46.148", "In 4.021 4.013 46.148", "Al 4.021 -0.003 46.148", "Al 0.005 4.013 46.148", "P 2.103 -0.093 47.569", "P 6.119 3.923 47.569", "P 5.939 0.088 47.569", "P 1.923 4.104 47.569", "In 2.014 2.006 48.989", "In 6.030 6.022 48.989", "Al 2.014 6.022 48.990", "Al 6.030 2.006 48.990", "P 4.112 1.915 50.411", "P 0.096 5.931 50.411", "P 3.932 6.114 50.411", "P -0.084 2.098 50.411", "In 0.006 -0.001 51.830", "In 4.022 4.015 51.830", "Al 4.022 -0.001 51.833", "Al 0.006 4.015 51.833", "P 2.103 -0.093 53.253", "P 6.119 3.923 53.253", "P 5.942 0.091 53.253", "P 1.926 4.107 53.253", "In 2.015 2.007 54.671", "In 6.030 6.023 54.671", "Al 2.015 6.023 54.676", "Al 6.031 2.007 54.676", "P 4.109 1.917 56.092", "P 0.093 5.933 56.092", "P 3.936 6.114 56.092", "P -0.080 2.098 56.092"]}, "run_times": ["r²SCAN relaxation in our DFT code, 7 runs (160 atoms): 151 to 271 s each on 16 vCPUs (AMD EPYC).", "search of the dopant's sites with the learned potential PET-MAD (160 atoms): 210 s on 16 vCPUs (AMD EPYC).", "r²SCAN single point in our DFT code, 17 runs (160 atoms): 44 to 298 s each on 16 vCPUs (AMD EPYC).", "HSE06 single point in our DFT code, 9 runs (160 atoms): 82 to 288 s each on 32 vCPUs (AMD EPYC).", "HSE06 single point in our DFT code (160 atoms): 191 s on 16 vCPUs (AMD EPYC).", "r²SCAN relaxation in our DFT code, 4 runs (320 atoms): 130 to 269 s each on 32 vCPUs (AMD EPYC).", "r²SCAN single point in our DFT code, 4 runs (320 atoms): 157 to 385 s each on 32 vCPUs (AMD EPYC).", "r²SCAN band edges of a bulk crystal in our DFT code, 4 runs (8 atoms): 6 to 13 s each on 16 vCPUs (AMD EPYC).", "HSE06 band edges of a bulk crystal in our DFT code, 2 runs (8 atoms): 25 to 29 s each on 16 vCPUs (AMD EPYC)."]}